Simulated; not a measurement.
{"property": "capture of carriers at a defect's level", "host": "monoclinic HfO₂", "formula": "HfO2", "space_group": "P2_1/c", "defect": "Sr on a site of Hf next to Zr on a site of Hf", "symbol": "Sr_Hf–Zr_Hf", "level": "(+2/+1)", "series": ["Capture at the levels of Sr_Hf–Zr_Hf in monoclinic HfO₂", "Capture at the (+2/+1) level of Sr_Hf in monoclinic HfO₂, alone and with a neighbouring defect", "Capture at the (+2/+1) level of Zr_Hf in monoclinic HfO₂, alone and with a neighbouring defect"], "method": "Every value is calculated by DFT, and not measured, in our plane-wave PAW DFT code. Each is under its method's name: the screened hybrid HSE06; DD-r²SCAN, which is r²SCAN with a share of 1/ε∞ = 0.22 of unscreened exact exchange; the middle-range hybrid HISS; or plain r²SCAN, whose gap is too narrow. The cell has 144 sites, on r²SCAN's lattice, with one mean-value k-point and smooth cutoffs centred on 510 eV (HSE06 and HISS) and 540 eV (DD-r²SCAN and r²SCAN). Each charge's start came from a search of many sites, shapes and spins in r²SCAN and HSE06, on an earlier build. HSE06 relaxed those starts. To find two states that a downhill path joins, one charge's structure is then given the other charge and relaxed. Each method relaxed both states at those spins, and followed each along the line through the minima, with closed shells kept unpolarised. Lower electronic states were searched for at both minima's structures, and not at the other points. The points take a looser SCF tolerance than the default, which moved a test's energy by under 0.2 meV. Where the carrier leaves its orbital on the defect, the difference of the two curves is extended as a straight line. Levels have Kumagai and Oba's correction (Phys. Rev. B 89, 195205), and count from that method's own band edges. The ions beyond the cell are added, as a second vibration that a point charge displaces, to the relaxation energies, Huang–Rhys factors, light, barriers and cross-sections. Cross-sections follow Alkauskas, Yan and Van de Walle (Phys. Rev. B 90, 075202), on each method's anharmonic curves. All take HSE06's electron–phonon coupling with the bands within 26 meV of the edge, uncorrected for the cell's charge, and a point charge's Sommerfeld factor at HSE06's harmonic mean mass. That analysis is by our own code. There is no spin–orbit coupling, dispersion term, vibrational entropy or narrowing of the gap by vibrations.", "lab_check": {"result": "This kind missed most of the marks that were set before it was compared with measurements. Only its levels passed. The figures are HSE06's, mostly for Si, Ge and GaN, and no gate oxide or silicon nitride was checked.", "levels": "Passed in HSE06 and DD-r²SCAN, and missed in the other two. 55 of 57 were found, and missed by 0.13 eV on average (10% of the gap), and by up to 0.67. DD-r²SCAN's missed by 0.13, HISS's by 0.18 and r²SCAN's by 0.28. Differences within a host missed by 0.14 eV, which is 90% of their mean size, though those over 0.2 eV had the right sign in 93% of pairs. The only three in oxides (Ga₂O₃ and ZnO) were all about 0.4 eV too shallow (34 to 71% of their depth). HSE06's gaps of GaN and AlN are 8% too narrow, and the other hybrids' 5 to 16% too wide. Oxides' gaps may be further off.", "relaxation_energies": "Missed. 20 were too large by 0.17 eV on average (53% of the measured mean), as an offset and not a factor, and the other hybrids' were larger still. In GaN about 0.07 eV of that comes from how the measured ones are defined. Changes within a host were good to 28%, and those over 0.1 eV had the right sign in 96% of pairs. Ten phonon energies were 37% too low, largely as they leave out the ions beyond the cell.", "light": "Missed. All 16 energies were too low, by 0.45 eV on average (17%; DD-r²SCAN's missed by 12% and HISS's by 11%) and by up to 1.3 in ZnO, though changes over 0.2 eV within a host all had the right sign. Ten widths in GaN were within 11% on average, but their order was unreliable.", "cross_sections": "Missed badly. 30 of 44 got a value. The 16 that release under three times their relaxation energy were off by a median factor of 10, and by up to 10⁵. The other 14 were off by a median factor of about 6,000, and by up to 10¹⁰ or more, nearly all too low, as were all 7 at attractive centres.", "barriers": "Missed. The cross-sections' own had a value for only 11, which missed by 0.02 eV on average, or as much as their size. Of the 16 classical barriers on the curves, 8 were under 0.1 eV, and the rest were 0.12 to 2.3 eV. So a high barrier or a small cross-section here doesn't show that the real capture is slow."}, "known_error": "A random sample, of 69 levels of 25 defects, was repeated in HSE06 in a cell about twice as large, at one k-point. In gaps over 2 eV the levels moved by 0.3% of the gap on average, the relaxation energies by 1.5% of their mean and the barriers by 5% of theirs. In narrower gaps those were 1.3%, 7% and 27%, the last mostly in a few cases. Cross-sections typically moved under twofold, but at worst by over 10⁵ (in Ge). By the later, fuller set of those repeats, about one in nine distances between the minima, and one in seven Huang–Rhys factors, moved by 10% or more. Searching 26 crossings in all coordinates changed their barriers by about 20% of their mean, and lowered 5 by over 0.1 eV. In a small cell, VASP's HSE06 repeated 172 sums of the two relaxation energies to 0.3% of their mean in the wider gaps, and to 0.5% in the narrower. In one more it ended in another electronic state, and was 55% higher. A barrier that rests on an extended curve is rough. Searching 61 defects again, with three times the random moves, found a lower state at 7 of their 183 stable charges (4%).", "definitions": "Q is the mass-weighted distance along the straight line from the higher charge's minimum (x = 0) to the lower's (x = 1). A charge's relaxation energy is its energy at the other's structure above its own minimum. Its phonon energy is from the cell's curvature along Q about that minimum, and its Huang–Rhys factor counts the phonons in its relaxation. A barrier on the curves is the least classical energy at which the two states meet, with the carrier at its band's edge. Tunnelling or a crossing off the line can make a real activation energy far lower, and a repulsive centre's field adds to it. Marcus's is (released − λ)²/4λ, for the mean relaxation energy λ, where the two are within twofold. A capture is inverted if it releases more than the final charge's relaxation energy. Light's energies are vertical ones, between the level and that band's edge. They're given where they lie in the gap and both charges keep the carrier on the defect, and don't show that it glows. A width is at half height, for a Gaussian. It takes one vibration along the line for all those in the cell, and so is narrower than they would give wherever soft and stiff ones both take part. A cross-section is for direct capture by many phonons alone, into one final structure, and is the coefficient over √(3kT/m), with the density-of-states mass. It leaves out capture through excited or hydrogen-like states, other vibrations, Auger capture and light, so a real one can be far larger. The carrier is taken to be in its band, though many oxides trap holes by themselves. A host's atom between the sites, with an empty site beside it, has sometimes just swung aside by about 1 Å, with its bonds whole. A small v is a vacancy.", "notes_with_values_in_HSE06_unless_they_name_another_method": ["In this host HSE06 traps a hole with no defect, about 0.11 eV from its band's edge. So a defect binds one only by as much as its level is deeper than that.", "Some of these results are doubtful; see the notes after them."], "band_gap_eV": {"HSE06": 5.72, "DD-r²SCAN": 6.58, "HISS": 6.58, "r²SCAN": 4.59}, "level_above_valence_band_eV": {"HSE06": 0.3, "DD-r²SCAN": 0.75, "HISS": 0.76}, "distance_between_the_minima_u½Å": {"HSE06": 3.19, "DD-r²SCAN": 3.47, "HISS": 3.63}, "longest_move_of_an_atom_Å": {"HSE06": 0.23, "DD-r²SCAN": 0.17, "HISS": 0.18}, "part_of_each_relaxation_energy_from_ions_beyond_the_cell_eV": 0.28, "states": [{"charge": 2, "net_spin_μB": 2, "structure_in_HSE06": "One Sr lies on a 7-fold site of Hf, with 7 O at 2.31 to 2.53 Å. One Zr lies 0.30 Å from a 7-fold site of Hf, with 7 O at 2.06 to 2.26 Å. Those two atoms are 4.05 Å apart. Of the host's other atoms, these have drawn together: O–O from 2.57 to 1.47 Å. Of the host's other atoms, these have drawn apart: Hf–O from 2.04 to 2.69 Å.", "relaxation_is_a_rough_one_from_an_extended_curve_in": "HSE06, DD-r²SCAN and HISS", "relaxation_energy_eV": {"HSE06": 1.14, "DD-r²SCAN": 1.16, "HISS": 1.39}, "phonon_energy_meV": {"HSE06": 27, "DD-r²SCAN": 27, "HISS": 27}, "Huang_Rhys_factor": {"HSE06": 35.0, "DD-r²SCAN": 36.0, "HISS": 44.0}}, {"charge": 1, "net_spin_μB": 1, "structure_in_HSE06": "One Sr lies on a 7-fold site of Hf, with 7 O at 2.32 to 2.54 Å. One Zr lies 0.30 Å from a 7-fold site of Hf, with 7 O at 2.05 to 2.27 Å. Those two atoms are 4.06 Å apart. Of the host's other atoms, these have drawn together: O–O from 2.57 to 1.48 Å. Of the host's other atoms, these have drawn apart: Hf–O from 2.04 to 2.70 Å.", "relaxation_energy_eV": {"HSE06": 1.41, "DD-r²SCAN": 1.43, "HISS": 1.5}, "phonon_energy_meV": {"HSE06": 30, "DD-r²SCAN": 29, "HISS": 29}, "Huang_Rhys_factor": {"HSE06": 41.0, "DD-r²SCAN": 43.0, "HISS": 46.0}}], "electron_capture": {"reaction": "Sr_Hf–Zr_Hf(+2) + e⁻ → Sr_Hf–Zr_Hf(+1)", "centre": "attractive", "energy_released_eV": {"HSE06": 5.42, "DD-r²SCAN": 5.83, "HISS": 5.81}, "barrier_rests_on_an_extended_curve_in": "HSE06, DD-r²SCAN and HISS", "barrier_on_the_curves_eV": {"HSE06": "over 2.5", "DD-r²SCAN": "over 2.5", "HISS": "over 2.5"}, "Marcus's_barrier_eV": {"HSE06": "over 2.5", "DD-r²SCAN": "over 2.5", "HISS": "over 2.5"}, "emitted_light_eV": {"HSE06": 4.01, "DD-r²SCAN": 4.4, "HISS": 4.32}, "its_width_at_0_K_eV": {"HSE06": 0.59, "DD-r²SCAN": 0.56, "HISS": 0.56}, "doubts_on_the_cross_section": "In HSE06 the capture releases over three times its relaxation energy, where one vibration gives far too little, and other routes usually take over. An attractive centre often captures much faster through its hydrogen-like states.", "direct_multiphonon_cross_section_at_300_K_cm²": {"HSE06": "under 1e-24", "DD-r²SCAN": "under 1e-24", "HISS": "under 1e-24"}, "in_HSE06": {"coupling_eV_per_u½Å": 0.014, "coupling_taken_at": "Sr_Hf–Zr_Hf(+2)", "Sommerfeld_factor_at_300_K": 21.0}}, "hole_capture": {"reaction": "Sr_Hf–Zr_Hf(+1) + h⁺ → Sr_Hf–Zr_Hf(+2)", "centre": "repulsive", "energy_released_eV": {"HSE06": 0.3, "DD-r²SCAN": 0.75, "HISS": 0.76}, "barrier_rests_on_an_extended_curve_in": "HSE06, DD-r²SCAN and HISS", "barrier_on_the_curves_eV": {"DD-r²SCAN": 0.05, "HISS": 0.08}, "Marcus's_barrier_eV": {"HSE06": 0.19, "DD-r²SCAN": 0.06, "HISS": 0.08}, "absorbed_light_that_frees_the_carrier_eV": {"HSE06": 1.71, "DD-r²SCAN": 2.18, "HISS": 2.26}, "direct_multiphonon_cross_section_at_300_K_cm²": {"HSE06": 2.3e-19, "DD-r²SCAN": 3.3e-17, "HISS": 9.5e-18}, "its_range_among_the_hybrids_in_decades": 2.2, "in_HSE06": {"coupling_eV_per_u½Å": 0.053, "coupling_taken_at": "Sr_Hf–Zr_Hf(+2)", "Sommerfeld_factor_at_300_K": 0.0014, "coefficient_at_300_K_cm³_per_s": 1.5e-12, "cross_section_cm²": {"150 K": 1.4e-21, "450 K": 2.5e-18}, "its_activation_energy_near_300_K_eV": 0.17}}, "agreement_between_methods": {"the_level_lies": {"in the gap's lower half": "HSE06, DD-r²SCAN and HISS"}, "the_lower_barrier_on_the_curves_is": {"the hole's": "HSE06, DD-r²SCAN and HISS"}, "the_electron's_capture_is": {"inverted": "HSE06, DD-r²SCAN and HISS"}, "the_hole's_capture_is": {"not inverted": "HSE06, DD-r²SCAN and HISS"}, "range_of_λ_among_the_hybrids_as_percent_of_its_mean": 12}, "atoms_in_HSE06": {"orbital_that_takes_the_carrier": "By Löwdin's projections at x = 0.5 and one k-point, which can make like atoms differ, it has 49% on O12 (mostly p) and 25% on O13 (mostly p), and 6% on the half of the atoms that is furthest from the defect.", "bonds_and_near_distances_that_change_most_Å_from_+2_to_+1": ["O12–O13 2.36 → 2.74", "Hf2–O12 2.141 → 1.985", "O15–Hf3 2.135 → 2.245", "Hf1–O13 2.114 → 2.019", "Hf2–O14 2.147 → 2.238", "Hf3–O12 2.098 → 2.008", "O12–Sr1 2.448 → 2.363"], "columns": "atom | place at x = 0, in Å from the defect's middle | move to x = 1, in Å | moments at x = 0 and 1, in μB | Bader charges likewise", "nearest_atoms": ["Sr1 | -1.49 -1.36 0.09 | -0.02 0.00 0.01 | 0.05 0.03 | 1.63 1.62", "Zr1 | 1.49 1.36 -0.09 | 0.00 0.01 0.00 | 0.00 0.00 | 2.70 2.69", "O1 | 0.15 2.82 0.48 | -0.01 -0.01 0.02 | 0.00 0.00 | -1.34 -1.35", "O2 | 2.77 2.47 -1.26 | 0.00 0.01 0.00 | 0.00 0.00 | -1.39 -1.40", "O3 | 1.95 -0.15 1.25 | -0.01 0.01 0.00 | 0.00 0.00 | -1.39 -1.39", "O4 | -0.26 0.63 -0.88 | 0.00 0.00 0.00 | 0.00 0.00 | -0.73 -0.73", "O5 | 2.48 2.39 1.44 | -0.01 0.01 0.00 | 0.00 0.00 | -1.39 -1.40", "O6 | 0.30 1.58 -1.85 | 0.00 0.00 0.00 | 0.00 0.00 | -0.73 -0.73", "O7 | 2.34 -0.26 -1.42 | 0.00 0.00 0.00 | 0.00 0.00 | -1.40 -1.40", "O8 | -2.42 -2.90 -1.36 | -0.01 -0.01 0.00 | 0.00 0.00 | -1.39 -1.40", "O9 | 0.58 -2.37 0.57 | 0.01 0.03 -0.03 | 0.53 0.53 | -1.03 -1.03", "O10 | -2.87 -0.22 -1.55 | -0.01 0.00 -0.01 | 0.00 0.00 | -1.39 -1.39", "O11 | -2.81 -2.93 1.43 | -0.01 -0.02 0.00 | 0.00 0.00 | -1.40 -1.39", "O12 | -0.67 -0.36 2.16 | -0.12 -0.20 0.04 | 0.62 0.00 | -0.96 -1.35", "Hf1 | 0.82 3.47 2.38 | -0.02 -0.01 0.02 | 0.01 0.00 | 2.78 2.77", "Hf2 | 0.94 -1.74 2.53 | -0.12 0.05 -0.01 | 0.01 0.00 | 2.75 2.75", "O13 | -0.34 1.82 3.01 | -0.03 0.17 0.11 | 0.27 0.00 | -1.21 -1.36", "Hf3 | -2.20 0.90 2.84 | 0.12 -0.06 -0.03 | -0.01 0.00 | 2.77 2.76", "O14 | 2.44 -2.81 1.44 | -0.02 0.00 -0.02 | 0.38 0.38 | -1.16 -1.16", "O15 | -3.17 2.41 3.99 | 0.00 0.00 0.00 | 0.00 0.00 | -1.40 -1.40"]}, "curves_in_HSE06": {"columns": "x | Q in u½Å | the cell's energy in eV above its own minimum, of Sr_Hf–Zr_Hf(+2) | of Sr_Hf–Zr_Hf(+1). Brackets mark a point that the curve leaves out, as one charge's electrons are changing their state there or before it, and a dash one that wasn't obtained.", "points": ["-1.54 | -4.91 | 2.628 | –", "-1.16 | -3.70 | 1.419 | –", "-0.78 | -2.49 | 0.615 | –", "-0.40 | -1.29 | 0.158 | (1.718)", "0.00 | 0.00 | 0.000 | 1.131", "0.25 | 0.80 | 0.055 | 0.631", "0.50 | 1.60 | 0.206 | 0.278", "0.75 | 2.40 | (0.393) | 0.069", "1.00 | 3.19 | (0.468) | 0.000", "1.36 | 4.33 | (0.616) | 0.137", "1.75 | 5.58 | (1.054) | 0.595", "2.15 | 6.87 | (1.826) | 1.393", "2.58 | 8.25 | (2.990) | 2.591"]}, "host_crystal": {"primitive_cell_Å": ["5.1136 0.0000 -0.0068", "0.0000 5.1816 0.0000", "-0.8647 0.0000 5.2237"], "supercell_matrix": [[-1, 2, -1], [1, 2, 1], [2, -1, -1]], "nearest_image_Å": 12.4, "means_over_directions_in_r²SCAN": {"optical_permittivity": 4.55, "static_permittivity": 17.6, "mean_longitudinal_optical_phonon_meV": 83}, "masses_of_one_band_and_valley_in_HSE06": {"electron": {"density_of_states": 1.6, "harmonic_mean": 1.3}, "hole": {"density_of_states": 3.1, "harmonic_mean": 2.7}}}, "notes_on_the_results": {"notes_with_values_in_HSE06_unless_they_name_another_method": ["In the search for starts this pair at +2 and +1 lay above its separated parts at every Fermi level, so there it isn't bound, and would last only while they can't move.", "In r²SCAN a carrier spread over the cell on relaxing, so there are no values.", "With no defect, this host traps two holes in HSE06 as an O–O bond, and this level is little deeper than that, if at all. "]}, "run_times": ["HSE06 relaxation and search for lower electronic states in our DFT code, 3 runs (144 atoms): 34 to 46 s each on one H100.", "HSE06 in our DFT code: both charges' relaxations, the points of both curves, and the searches for lower electronic states (144 atoms): 329 s on one H100.", "HSE06 relaxation of the perfect supercell, and band edges in the primitive cell, in our DFT code (144 atoms): 19 s on one H200.", "HSE06 electron–phonon couplings with the band edges in our DFT code (144 atoms): 121 s on one H100.", "DD-r²SCAN in our DFT code: both charges' relaxations, the points of both curves, and the searches for lower electronic states (144 atoms): 479 s on one H100.", "DD-r²SCAN relaxation of the perfect supercell, and band edges in the primitive cell, in our DFT code (144 atoms): 17 s on one H200.", "HISS in our DFT code: both charges' relaxations, the points of both curves, and the searches for lower electronic states (144 atoms): 411 s on one H100.", "HISS relaxation of the perfect supercell, and band edges in the primitive cell, in our DFT code (144 atoms): 49 s on one H200.", "r²SCAN in our DFT code: both charges' relaxations, the points of both curves, and the searches for lower electronic states (144 atoms): 1,383 s on 32 vCPUs (Intel Xeon 6975P-C).", "r²SCAN relaxation of the perfect supercell, and band edges in the primitive cell, in our DFT code (144 atoms): 20 s on 32 vCPUs (AMD EPYC)."]}